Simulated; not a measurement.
{"formula": "Ra2Cu3O4Cl2", "space_group": "I4/mmm", "property": "orbital make-up of the electronic states", "method": {"name": "r²SCAN+U (U = 3 eV on Cu), with Löwdin's projections of the states", "program": "our DFT code", "known_error": "In our tests on eleven compounds of Cr to Ni, VASP's U, which acts on other orbitals than our DFT code's, gave the d states 1 to 9 points more of the valence edge, in one made the lowest empty state another band's, and moved the d states' centre up by up to 0.4 eV and the anion's p down by up to 0.6 in the five where those were compared, while another choice of orbitals often changes a share by 10 to 60% of itself."}, "notes": ["Our DFT code projects the states on free atoms' orbitals, made orthogonal by Löwdin's method, and our own script averages over energy, so counts and shares are approximate.", "A shell's centre is the mean energy of the middle 80% of its filled states, over all its element's atoms, and its marks are the means around their 10% and 90% points. Its count includes its share of the bonds, so a formally empty shell has one too.", "What a shell has below the lowest energy that is counted, as in the 2s bands of N, O and F, is left out, so its count can be short.", "Energies are from the valence-band top, and states are counted down to −12 eV. A shell may have gaps between its marks, so its centre is a mean and needn't be a level. Weight in a distant band can pull a mark far out, and the centre too.", "The U lowers the filled states of the shell that it acts on and raises the empty ones, so these figures depend on its size.", "The shares of the highest filled and the lowest empty state are means over any states that are degenerate with them. Those within 0.3 eV can differ, since a flatter band nearby can outweigh that state.", "The rest of the states lies in shells that aren't named, such as most elements' outer s, or in no orbital, as between the atoms. Most metals' empty p shells aren't projected on, so their neighbours' counts and shares take in part of that weight.", "The empty d shell of Ra is projected on for the shares, and not for the counts.", "The d shell of Ra is wide enough to take in part of the neighbours' states, so its weight in the filled states can be too high.", "The values leave out spin–orbit coupling.", "The remaining notes are on the crystal's structure and ground state.", "Nearly all the compounds of Ra from which the hull is built are copies of like elements' compounds, so a missing competing phase is likelier than usual.", "In our tests on ten oxides and oxychlorides of divalent Cu, the gap in r²SCAN with a U missed measured ones by 0.4 eV on average, and was from 1.0 too narrow to 0.4 too wide.", "r²SCAN+U can choose the wrong magnetic order, or give one to a crystal that really has none."], "caution": "The crystal's structure or ground state is in some doubt; see the notes after the results.", "structure": {"cell": {"a": 5.533, "c": 14.962}, "sites": [["Ra", "4e", 0, 0, 0.3634], ["Cu", "2a", 0, 0, 0], ["Cu", "4c", 0, 0.5, 0], ["O", "8h", 0.2467, 0.2467, 0], ["Cl", "4d", 0, 0.5, 0.25]], "relaxed_in": "r²SCAN+U (U = 3 eV on Cu)", "starting_structure": "a guess, made by putting other elements into another crystal's structure, with its cell estimated from like compounds, by learned potentials and a fit to DFT's volumes"}, "values": {"filled_shells": {"Cu 3d": {"electrons_per_atom": 9.2, "centre_eV": -4.39, "lower_mark_eV": -6.3, "upper_mark_eV": -2.3}, "O 2p": {"electrons_per_atom": 5.3, "centre_eV": -3.36, "lower_mark_eV": -6.4, "upper_mark_eV": -1.4}, "Cl 3p": {"electrons_per_atom": 5.8, "centre_eV": -3.37, "lower_mark_eV": -4.0, "upper_mark_eV": -2.9}}, "shares_within_0.3_eV_of_the_valence_band_top_percent": {"O 2p": 75, "Cu 3d": 22, "Ra 6d": 1, "the rest": 3}, "shares_within_0.3_eV_of_the_conduction_band_bottom_percent": {"Cu 3d": 68, "O 2p": 16, "Ra 6d": 1, "the rest": 15}, "shares_of_the_highest_filled_state_percent": {"O 2p": 77, "Cu 3d": 21, "the rest": 2}, "shares_of_the_lowest_empty_state_percent": {"Cu 3d": 70, "O 2p": 11, "Ra 6d": 1, "the rest": 17}, "other_spins_edge_below_the_valence_band_top_eV": 0.96, "other_spins_edge_above_the_conduction_band_bottom_eV": 0.02, "top_and_bottom_have_opposite_spins": false}, "ground_state": {"method": "r²SCAN+U", "program": "our DFT code", "energy_above_hull_meV_per_atom": 5, "magnetic_order": "ferrimagnetic", "kind_of_order_is_decided_in_this_method": false}, "notes_on_the_results": {"notes": ["The remaining notes are on the crystal's structure and ground state.", "The magnetic order is undecided, since most of the net moment is that of Cu spins, alone or in chains or layers, on which the other spins' couplings largely cancel, and no order was obtained that differs only in that these alternate.", "The electrons with a U may settle in several states, and this is the lowest that a search found in this cell."]}, "run_times": {"this_property": ["Our DFT code, r²SCAN+U single point with density of states, 2 runs (11 atoms, 6×6×6 k-mesh, 11×11×11 k-mesh for the density of states, spin-polarised): 95 s to 1.9 min each on 16 vCPUs (Intel Xeon).", "Of these, the runs added for the analysis of the shells (methods run: r²SCAN+U) used 30 vCPU-minutes.", "Of these, the runs added for the analysis of the band edges (methods run: r²SCAN+U) used 25 vCPU-minutes.", "A calculation may also rest on runs that weren't added for it."]}}